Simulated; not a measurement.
{"material": "amorphous SiO₂/largely crystalline HfO₂ with an oxide layer of 75% Ge and 25% Po", "family": "dipole layers between amorphous silica and largely crystalline hafnia", "design": {"dopant": "Po", "codopant": "Ge", "share": 75}, "added_cations_1e14_per_cm2": {"Ge": 5.44, "Po": 1.81}, "method": "Learned potentials made this structure. NEP89 quenched the two films, and PET-MAD relaxed them, and then, with every mass set to 25 u, melted the middle of the stack at 5000 K, held it at 3200 K for 4.5 ps, cooled it to 1400 K in 9 ps and then to 100 K, and relaxed it. r²SCAN at 500 eV (PAW, Γ point, dipole correction) then relaxed it for up to 12 steps, towards 0.12 eV/Å. Atoms tagged 0 stayed where the potentials put them, and those tagged 2 moved as one body. The undoped stacks' and crystalline oxides' values were calculated beforehand in the DFT code, with the same PAW files. A threshold shift is the vacuum step of a blank, which is the same stack with a layer of HfO₂, less this stack's.", "check_against_measurements": "This method missed its check: for six elements, differences between mean shifts were 0.32 V off, where 0.25 was allowed and predicting no change gives 0.44. That supports a large change's direction, and not its size. The other quantities are unchecked. No measured shift was compared for Ge. No measured shift was compared for Po.", "limits": "There is no silicon channel, gate metal or fixed charge, and the layer was put at the interface by hand. The potentials have no explicit long-range electrostatics. PET-MAD's energies favour large dipoles more than r²SCAN's do, so it probably exaggerates differences between layers. The slab's free faces can set its gap. The melt's height is fixed by an assumed volume for each oxide, which the added thickness mostly repeats.", "note": "This is one small glass. Its step scatters from glass to glass by 0.6 to 1.2 V, depending on the layer, so only the mean of many is a prediction. A state's shares are as the DFT code divides it among the atoms, and another division would give other shares.", "zero_of_the_shifts": "The blank only adds HfO₂ to HfO₂, which should shift nothing, yet its vacuum step lies 0.26 ± 0.05 V from that of the stack with no layer, for an unknown cause. So the zero of these shifts is unsure by about that much, and those from the blank were mostly more negative than the measured ones.", "threshold_shift_of_all_cells_V": {"mean": -0.609, "standard_error": 0.074, "cells": 126, "mean_from_the_stack_with_no_layer": -0.348}, "r2SCAN": {"vacuum_step_hafnia_less_silica_eV": -0.536, "slab_gap_eV": 3.325, "highest_filled_state_shares": {"O": 0.95, "Si": 0.01, "Hf": 0.04, "Po": 0.0, "Ge": 0.0}, "lowest_empty_state_shares": {"O": 0.49, "Si": 0.03, "Hf": 0.04, "Po": 0.43, "Ge": 0.01}, "threshold_shift_V": -0.882, "largest_force_left_eV_per_angstrom": 0.033, "dopants": {"Ge": {"effective_coordination_number": 4.07, "oxygen_bond_angstrom": 1.769, "share_of_its_oxygens_on_Si": 0.33, "share_of_its_oxygens_on_Hf": 0.43}, "Po": {"effective_coordination_number": 3.25, "oxygen_bond_angstrom": 2.046, "share_of_its_oxygens_on_Si": 0.57, "share_of_its_oxygens_on_Hf": 0.43}}, "Si_O_Si_bridges": 38, "oxygens_on_one_Si": 20, "O_O_bonds": 0}, "structure_from_the_learned_potentials": {"cell_angstrom": [10.5, 10.5, 29.0], "elements": "O O O O O O Si O O O O O Si Si O O Si O O Si O O Si Si O O O Si O Si Si O O O O O Si O O O Si O O Si Si Si O Si Si Si Si Si O O Si Si O O O O O Si O O Si O O O O O O O Hf O Hf Hf O Hf Hf Hf O Hf O O O O O O O Hf Hf O Hf Hf O O O O Hf O O O Hf O O O O Hf O O O O O Hf O O O Hf Hf Hf O Hf O O O Hf Hf O O O O O O O O O O Hf Hf O O O Hf O O O Po O Ge Ge O O Ge O Ge O O O Ge O O O Po Ge O O O O", "tags": "110111010000111101000011111101010110011010100010111110011111100110000001211121212222122121212111212211212112111221112111122221221122122221211122111111111111111111111111", "positions_angstrom": [[5.717, 4.563, 13.877], [2.252, 10.016, 16.864], [5.738, 10.232, 6.145], [6.426, 3.55, 11.179], [5.724, 7.146, 13.36], [5.038, 1.72, 9.99], [6.43, 6.566, 7.374], [8.008, 5.407, 12.479], [1.25, 0.537, 7.258], [0.655, 1.933, 5.138], [3.642, 8.702, 6.584], [6.142, 5.999, 8.895], [3.167, 3.156, 16.523], [5.145, 6.869, 9.894], [10.045, 1.379, 8.96], [5.942, 7.988, 10.772], [0.728, 7.141, 7.774], [2.301, 1.894, 9.275], [9.621, 7.134, 5.228], [8.644, 1.46, 8.113], [10.139, 5.967, 7.532], [3.02, 0.403, 5.465], [3.267, 6.781, 12.114], [0.948, 1.565, 13.012], [5.762, 9.724, 12.794], [7.876, 2.797, 13.54], [9.722, 6.804, 11.185], [2.335, 9.605, 11.488], [0.461, 9.756, 5.033], [6.316, 8.264, 12.354], [0.999, 1.764, 8.295], [4.298, 6.101, 11.061], [2.16, 6.698, 7.122], [1.033, 7.152, 9.318], [10.479, 3.658, 14.925], [4.944, 6.432, 6.659], [1.363, 0.512, 5.642], [7.554, 2.33, 9.024], [1.786, 2.917, 12.916], [7.773, 0.113, 7.887], [3.687, 1.001, 9.44], [8.379, 9.39, 5.716], [6.397, 4.318, 17.116], [7.14, 9.61, 6.773], [4.124, 10.233, 6.523], [3.674, 7.267, 7.294], [2.939, 4.111, 15.23], [10.28, 2.947, 6.123], [0.693, 7.292, 10.851], [8.864, 6.752, 12.566], [5.203, 10.48, 14.142], [8.778, 10.488, 19.525], [5.014, 6.275, 15.853], [0.056, 8.493, 7.179], [9.87, 8.713, 5.726], [6.591, 2.159, 10.339], [1.807, 0.293, 12.432], [0.949, 8.865, 11.125], [1.751, 6.383, 11.698], [0.766, 0.968, 14.593], [7.914, 8.06, 12.518], [9.252, 5.818, 6.176], [8.962, 2.128, 6.661], [3.51, 6.116, 13.581], [5.038, 6.001, 14.286], [9.746, 4.379, 5.532], [3.961, 7.389, 8.889], [6.796, 8.162, 7.437], [7.65, 5.815, 6.581], [4.055, 0.388, 8.016], [0.745, 3.134, 7.438], [3.272, 10.236, 10.363], [5.222, 6.661, 22.437], [8.241, 3.944, 19.672], [3.398, 3.093, 19.806], [7.043, 7.985, 19.828], [5.221, 2.777, 23.91], [5.429, 0.468, 18.923], [3.471, 4.073, 23.54], [1.604, 0.581, 18.516], [1.722, 2.778, 23.913], [6.973, 9.324, 23.538], [10.472, 0.294, 22.152], [6.971, 2.823, 21.956], [5.267, 6.919, 20.316], [5.224, 8.029, 23.908], [5.221, 10.469, 23.962], [4.765, 9.172, 15.129], [3.469, 2.822, 21.956], [6.574, 2.256, 16.398], [3.472, 9.324, 23.538], [8.851, 1.444, 20.26], [6.969, 4.073, 23.54], [10.237, 2.232, 16.257], [5.33, 1.877, 20.431], [1.68, 6.894, 20.296], [3.472, 0.295, 22.148], [8.812, 0.765, 16.155], [8.719, 6.659, 22.438], [10.475, 8.074, 21.952], [10.19, 8.796, 15.507], [10.3, 4.538, 18.252], [10.472, 9.321, 23.539], [1.869, 2.195, 16.743], [3.473, 5.546, 22.151], [10.482, 1.909, 18.253], [1.598, 1.74, 20.274], [1.721, 6.659, 22.436], [6.719, 2.06, 18.47], [3.35, 6.702, 18.34], [5.448, 8.166, 17.89], [8.722, 8.028, 23.909], [8.721, 10.47, 23.967], [5.217, 5.828, 17.859], [3.555, 1.363, 18.703], [7.069, 6.389, 18.472], [10.472, 2.821, 21.958], [8.318, 4.949, 17.665], [10.34, 3.145, 19.798], [1.524, 5.756, 18.424], [1.152, 6.17, 15.894], [5.223, 1.41, 22.438], [3.473, 8.072, 21.954], [1.721, 5.219, 23.963], [5.221, 5.219, 23.965], [0.003, 8.227, 19.852], [1.721, 1.409, 22.44], [8.723, 2.779, 23.913], [5.031, 9.481, 20.126], [1.685, 4.232, 19.902], [8.718, 5.219, 23.966], [6.97, 5.545, 22.15], [1.992, 9.39, 19.585], [6.975, 8.074, 21.953], [1.721, 8.028, 23.907], [6.974, 0.297, 22.15], [1.722, 10.469, 23.966], [3.56, 8.082, 19.848], [10.47, 4.073, 23.542], [0.215, 7.224, 18.169], [5.219, 4.233, 19.634], [8.792, 6.929, 20.305], [8.723, 1.411, 22.441], [10.469, 5.546, 22.152], [10.152, 10.028, 18.734], [7.352, 1.087, 11.322], [1.422, 4.713, 14.065], [4.613, 2.522, 16.315], [8.74, 9.81, 15.233], [10.129, 6.998, 15.589], [3.243, 4.163, 17.853], [5.766, 0.253, 16.963], [6.964, 4.072, 12.76], [8.755, 6.236, 16.246], [8.385, 1.311, 12.721], [6.298, 1.029, 14.633], [10.037, 1.693, 12.239], [7.446, 8.735, 15.723], [5.903, 9.05, 16.484], [8.779, 9.306, 20.613], [9.935, 6.726, 13.786], [8.671, 10.312, 13.556], [2.238, 9.87, 14.916], [6.65, 3.175, 19.946], [3.699, 0.639, 14.116], [8.484, 3.192, 16.574], [7.374, 9.966, 18.835], [3.244, 8.429, 12.216]]}, "structure_after_r2SCAN": {"cell_angstrom": [10.5, 10.5, 29.0], "elements": "O O O O O O Si O O O O O Si Si O O Si O O Si O O Si Si O O O Si O Si Si O O O O O Si O O O Si O O Si Si Si O Si Si Si Si Si O O Si Si O O O O O Si O O Si O O O O O O O Hf O Hf Hf O Hf Hf Hf O Hf O O O O O O O Hf Hf O Hf Hf O O O O Hf O O O Hf O O O O Hf O O O O O Hf O O O Hf Hf Hf O Hf O O O Hf Hf O O O O O O O O O O Hf Hf O O O Hf O O O Po O Ge Ge O O Ge O Ge O O O Ge O O O Po Ge O O O O", "tags": "110111010000111101000011111101010110011010100010111110011111100110000001211121212222122121212111212211212112111221112111122221221122122221211122111111111111111111111111", "positions_angstrom": [[5.665, 4.526, 13.844], [2.213, 9.97, 16.873], [5.738, 10.232, 6.145], [6.422, 3.537, 11.163], [5.671, 7.106, 13.347], [5.034, 1.704, 9.987], [6.43, 6.566, 7.374], [7.988, 5.376, 12.471], [1.25, 0.537, 7.258], [0.655, 1.933, 5.138], [3.642, 8.702, 6.584], [6.142, 5.999, 8.895], [3.084, 3.095, 16.539], [5.133, 6.853, 9.897], [10.046, 1.376, 8.953], [5.921, 7.968, 10.782], [0.728, 7.141, 7.774], [2.301, 1.885, 9.271], [9.621, 7.134, 5.228], [8.644, 1.46, 8.113], [10.139, 5.967, 7.532], [3.02, 0.403, 5.465], [3.231, 6.755, 12.107], [0.914, 1.524, 13.026], [5.705, 9.695, 12.803], [7.835, 2.766, 13.537], [9.686, 6.816, 11.202], [2.317, 9.591, 11.485], [0.461, 9.756, 5.033], [6.277, 8.24, 12.371], [0.999, 1.764, 8.295], [4.262, 6.083, 11.046], [2.16, 6.698, 7.122], [1.009, 7.14, 9.32], [10.412, 3.627, 14.946], [4.944, 6.432, 6.659], [1.363, 0.512, 5.642], [7.553, 2.326, 9.021], [1.724, 2.89, 12.942], [7.773, 0.113, 7.887], [3.683, 0.987, 9.445], [8.379, 9.39, 5.716], [6.3, 4.254, 17.127], [7.14, 9.61, 6.773], [4.124, 10.233, 6.523], [3.674, 7.267, 7.294], [2.889, 4.075, 15.254], [10.28, 2.947, 6.123], [0.657, 7.287, 10.851], [8.828, 6.731, 12.582], [5.139, 10.435, 14.163], [8.658, 10.369, 19.543], [4.946, 6.215, 15.836], [0.056, 8.493, 7.179], [9.87, 8.713, 5.726], [6.587, 2.141, 10.334], [1.791, 0.272, 12.429], [0.93, 8.859, 11.108], [1.71, 6.37, 11.697], [0.724, 0.909, 14.595], [7.869, 8.031, 12.548], [9.252, 5.818, 6.176], [8.962, 2.128, 6.661], [3.46, 6.072, 13.563], [4.982, 5.956, 14.271], [9.746, 4.379, 5.532], [3.961, 7.389, 8.889], [6.796, 8.162, 7.437], [7.65, 5.815, 6.581], [4.055, 0.388, 8.016], [0.745, 3.134, 7.438], [3.261, 10.22, 10.362], [5.102, 6.539, 22.449], [8.14, 3.829, 19.682], [3.295, 2.994, 19.828], [6.918, 7.893, 19.849], [5.101, 2.655, 23.922], [5.297, 0.372, 18.916], [3.351, 3.951, 23.552], [1.491, 0.458, 18.552], [1.602, 2.656, 23.925], [6.853, 9.202, 23.55], [10.352, 0.172, 22.164], [6.852, 2.702, 21.968], [5.148, 6.813, 20.31], [5.104, 7.907, 23.92], [5.101, 10.348, 23.974], [4.712, 9.102, 15.121], [3.35, 2.7, 21.967], [6.483, 2.201, 16.424], [3.352, 9.202, 23.55], [8.739, 1.324, 20.27], [6.849, 3.951, 23.552], [10.15, 2.21, 16.289], [5.218, 1.75, 20.436], [1.555, 6.775, 20.299], [3.352, 0.174, 22.16], [8.771, 0.699, 16.174], [8.6, 6.538, 22.45], [10.355, 7.952, 21.964], [10.129, 8.74, 15.513], [10.215, 4.407, 18.228], [10.352, 9.199, 23.551], [1.772, 2.154, 16.722], [3.353, 5.424, 22.163], [10.393, 1.792, 18.267], [1.476, 1.62, 20.29], [1.601, 6.538, 22.448], [6.61, 1.966, 18.484], [3.238, 6.617, 18.342], [5.37, 8.059, 17.853], [8.602, 7.906, 23.921], [8.601, 10.348, 23.979], [5.118, 5.758, 17.858], [3.432, 1.277, 18.722], [6.966, 6.302, 18.491], [10.353, 2.699, 21.97], [8.228, 4.883, 17.703], [10.239, 3.023, 19.812], [1.427, 5.648, 18.451], [1.086, 6.118, 15.886], [5.103, 1.288, 22.449], [3.353, 7.951, 21.965], [1.601, 5.097, 23.975], [5.101, 5.098, 23.977], [-0.134, 8.099, 19.866], [1.602, 1.288, 22.452], [8.603, 2.657, 23.925], [4.904, 9.365, 20.094], [1.574, 4.116, 19.922], [8.598, 5.097, 23.978], [6.85, 5.424, 22.162], [1.873, 9.278, 19.601], [6.855, 7.952, 21.964], [1.601, 7.906, 23.919], [6.854, 0.176, 22.162], [1.603, 10.347, 23.977], [3.434, 7.968, 19.876], [10.351, 3.952, 23.554], [0.1, 7.109, 18.169], [5.119, 4.118, 19.661], [8.683, 6.809, 20.301], [8.604, 1.289, 22.453], [10.349, 5.424, 22.164], [10.032, 9.906, 18.76], [7.339, 1.06, 11.311], [1.369, 4.655, 14.108], [4.519, 2.433, 16.361], [8.684, 9.76, 15.239], [10.056, 6.939, 15.625], [3.144, 4.084, 17.879], [5.694, 0.163, 16.965], [6.937, 4.045, 12.754], [8.682, 6.153, 16.256], [8.346, 1.277, 12.731], [6.232, 0.994, 14.64], [9.999, 1.644, 12.255], [7.382, 8.681, 15.687], [5.844, 8.969, 16.474], [8.653, 9.191, 20.638], [9.884, 6.691, 13.809], [8.614, 10.282, 13.57], [2.171, 9.847, 14.941], [6.548, 3.059, 19.97], [3.63, 0.587, 14.167], [8.385, 3.131, 16.602], [7.251, 9.86, 18.857], [3.208, 8.403, 12.218]]}, "run_times": ["melt and quench of 2 cells with the learned potential PET-MAD, 64 runs (168 atoms): 3,401 to 5,595 s each on 4 vCPUs (AMD EPYC, Intel Xeon).", "r²SCAN relaxation, 128 runs (168 atoms): 415 to 2,333 s each on 16 vCPUs (AMD EPYC, Intel Xeon).", "HSE06 single point, 4 runs (168 atoms): 967 to 1,011 s each on 16 vCPUs (AMD EPYC)."]}